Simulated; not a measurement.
{"material": "amorphous Hf₀.₇Lu₀.₃O₁.₈₅ on monolayer MoSe₂", "family": "amorphous insulators on monolayer channels", "design": {"channel": "MoSe2", "host": "Hf", "guest": "Lu", "share": 0.3, "nitrogen": 0}, "what": "one periodic stack of amorphous Hf₀.₇Lu₀.₃O₁.₈₅ and monolayer MoSe₂, with two interfaces", "formula": "Hf28Lu12Mo12H8O78Se24", "method": "A stack is periodic, with one perfect trigonal prismatic sheet of 12 formula units between the two faces of a film of the insulator. The film was melted and quenched alone by the learned potential PET-MAD, with every mass set to 25 u, and four hydrogens on each face, which extra anions balance (two H₂O in an oxide). Restraints kept it within 21 Å, the anions apart, and each hydrogen on an anion near its face. That potential, with D3's dispersion, laid the sheet on the film and set the stack's height. Then r²SCAN+rVV10 relaxed its atoms for up to about eight steps at Γ, and r²SCAN at one other k-point lined up the sheet and the film's middle by the potentials at their atoms. The insulator's edges are medians over 6 cells of the glass alone, which PET-MAD quenched and r²SCAN relaxed. They are from PBE0 with 1/ε∞ of exact exchange, in one snapshot of PET-MAD's zero-point and 300 K vibrations. The sheet is cut from the 2H crystal, as r²SCAN+rVV10 relaxes that. Its edges are the free sheet's in HSE06, each moved as spin–orbit coupling moves r²SCAN's. The code is our DFT code, but for the crystal, the spin–orbit shifts and the glass's ε∞, which are VASP's.", "check_against_measurements": {"summary": "This method failed its check, against 20 barriers for holes by photoemission on MoS₂ and WS₂ of one or more layers. A change of insulator was 1.31 eV off (root mean square), where 0.5 was allowed and predicting no change gives 1.28. The values were 1.0 eV off, and the worst, one each of TiO₂ and ZnO, 2.5 eV. Three changes of channel on silica were 0.95 eV off, against 0.57. Six conduction edges by internal photoemission were from 0.4 eV too low to 1.4 eV too high. These figures are from before hydrogen was tethered to the anions in the melt. The channel's gap, which the barrier for electrons subtracts, is unchecked, as are the density, the permittivity and the bonds.", "properties": {}}, "caveats": ["The barriers rest on the dipoles of the film's faces, which the potential and the assumed amount of hydrogen set, and the standard errors leave that out. The potential feels no long-range field, and nothing keeps a film unpolarised. So a stack's barriers are for the film's middle, between faces whose own can differ by 2 eV. An insulator that is grown on a sheet may meet it quite differently, and its screening of the sheet's gap isn't included.", "A stack has a gap if r²SCAN gives it over 0.3 eV at its one k-point. The others are averaged in, and the mean is unsound if they are the majority.", "By our own rule, a cell is partly crystallised if its cations' strongest Bragg peak is over half a perfect crystal's. Glassy ones have 0.15 to 0.4 of it, and some lie between.", "The hybrid's gaps of these glasses can miss those of real films by about 2 eV either way. Silica's is 9.9 eV against a measured 8.9 (Afanas'ev and Stesmans, 2000).", "The quick quench leaves defects in some films, such as molecules of water, or silicon with under four anions."], "this_stack": {"electron_barrier_ev": 2.744, "hole_barrier_ev": 1.557, "r2scan_gap_at_one_k_point_ev": 1.974}, "mean_of_all_stacks": {"electron_barrier_ev": 2.2, "hole_barrier_ev": 2.101, "percent_with_a_gap": 100.0}, "partly_crystallised": false, "strongest_bragg_peak_of_the_cations": 0.256, "closest_pair_across_without_hydrogen": {"atoms": "Se–O", "angstrom": 2.88}, "hydrogens_on_no_anion": 0, "oxygens_with_two_or_more_hydrogens": 0, "quench_ps": 14.1, "structure_from_learned_potential": {"lattice_angstrom": [[11.46, 0.0, 0.0], [-5.73, 9.924, 0.0], [0.0, 0.0, 22.968]], "sites_fractional": [["Mo", 0.1378, 0.6263, 0.0595], ["Se", 0.8069, 0.2926, 0.9858], ["Se", 0.8049, 0.2922, 0.1304], ["Mo", 0.3057, 0.9601, 0.059], ["Se", 0.9733, 0.6249, 0.9857], ["Se", 0.9709, 0.6252, 0.1308], ["Mo", 0.1402, 0.1247, 0.0576], ["Se", 0.8087, 0.7929, 0.984], ["Se", 0.8027, 0.788, 0.1267], ["Mo", 0.3079, 0.4587, 0.0572], ["Se", 0.9739, 0.1269, 0.9856], ["Se", 0.9718, 0.1239, 0.1293], ["Mo", 0.4719, 0.7921, 0.057], ["Se", 0.1378, 0.4593, 0.9874], ["Se", 0.1412, 0.4587, 0.1294], ["Mo", 0.4745, 0.2925, 0.0572], ["Se", 0.1405, 0.9591, 0.9856], ["Se", 0.1378, 0.9588, 0.1305], ["Mo", 0.6389, 0.6244, 0.055], ["Se", 0.3073, 0.291, 0.9855], ["Se", 0.3072, 0.2914, 0.1284], ["Mo", 0.8062, 0.9577, 0.0568], ["Se", 0.4711, 0.6247, 0.984], ["Se", 0.4752, 0.6272, 0.1275], ["Mo", 0.6401, 0.1262, 0.0578], ["Se", 0.2998, 0.7917, 0.9884], ["Se", 0.3075, 0.7931, 0.1306], ["Mo", 0.8059, 0.4587, 0.0578], ["Se", 0.4726, 0.1243, 0.9858], ["Se", 0.4747, 0.1272, 0.1302], ["Mo", 0.9735, 0.7919, 0.0573], ["Se", 0.6409, 0.4576, 0.9842], ["Se", 0.6391, 0.4607, 0.1289], ["Mo", 0.9711, 0.2915, 0.0587], ["Se", 0.6403, 0.9593, 0.9855], ["Se", 0.6397, 0.9579, 0.1293], ["Hf", 0.014, 0.8171, 0.7993], ["O", 0.657, 0.567, 0.3229], ["O", 0.9592, 0.2466, 0.8227], ["Lu", 0.9595, 0.864, 0.6571], ["Lu", 0.9602, 0.2071, 0.6135], ["O", 0.4504, 0.6346, 0.3941], ["Hf", 0.685, 0.6643, 0.7865], ["Hf", 0.7288, 0.5837, 0.4943], ["O", 0.1637, 0.768, 0.384], ["O", 0.8283, 0.1204, 0.3402], ["Lu", 0.6763, 0.1698, 0.4743], ["O", 0.758, 0.1889, 0.5692], ["Hf", 0.8682, 0.5363, 0.7378], ["O", 0.6105, 0.4707, 0.4357], ["O", 0.756, 0.8545, 0.3845], ["O", 0.4398, 0.3465, 0.6513], ["Hf", 0.3017, 0.9658, 0.5494], ["O", 0.7136, 0.3605, 0.7737], ["O", 0.2383, 0.7607, 0.5381], ["O", 0.155, 0.2466, 0.2751], ["O", 0.0611, 0.5306, 0.3228], ["O", 0.3143, 0.6793, 0.2861], ["O", 0.7735, 0.0202, 0.7755], ["O", 0.0215, 0.0501, 0.3513], ["O", 0.1204, 0.2682, 0.421], ["O", 0.334, 0.4482, 0.748], ["O", 0.1616, 0.2154, 0.6101], ["O", 0.5754, 0.1304, 0.7213], ["O", 0.4461, 0.0871, 0.6081], ["O", 0.2526, 0.4572, 0.3451], ["O", 0.2773, 0.6694, 0.6325], ["O", 0.237, 0.6163, 0.7421], ["O", 0.1084, 0.3472, 0.6881], ["O", 0.8878, 0.2842, 0.4391], ["O", 0.5974, 0.4918, 0.5634], ["Hf", 0.3454, 0.6548, 0.555], ["Lu", 0.1614, 0.448, 0.2625], ["O", 0.3779, 0.2298, 0.7543], ["O", 0.1814, 0.8264, 0.826], ["Lu", 0.0953, 0.5217, 0.6651], ["O", 0.2489, 0.0746, 0.3775], ["O", 0.551, 0.4902, 0.8247], ["O", 0.0043, 0.9867, 0.4659], ["O", 0.4344, 0.8048, 0.8773], ["Lu", 0.9448, 0.1162, 0.2725], ["O", 0.5863, 0.9122, 0.6355], ["O", 0.1695, 0.5541, 0.8495], ["Lu", 0.4434, 0.7378, 0.6906], ["Hf", 0.0621, 0.921, 0.3984], ["O", 0.9748, 0.4409, 0.753], ["O", 0.9342, 0.7087, 0.433], ["Lu", 0.8604, 0.316, 0.3328], ["O", 0.5804, 0.7302, 0.2842], ["O", 0.016, 0.7385, 0.7192], ["O", 0.1509, 0.2341, 0.7795], ["O", 0.0236, 0.9772, 0.8386], ["Hf", 0.2727, 0.649, 0.3742], ["Hf", 0.8254, 0.4008, 0.5796], ["O", 0.5067, 0.7915, 0.5152], ["Hf", 0.2148, 0.237, 0.3549], ["O", 0.3697, 0.481, 0.2385], ["Lu", 0.6927, 0.8467, 0.5713], ["Hf", 0.759, 0.7705, 0.3117], ["Hf", 0.0951, 0.0756, 0.5445], ["O", 0.6512, 0.313, 0.6351], ["O", 0.6604, 0.3289, 0.5215], ["O", 0.6978, 0.7381, 0.4925], ["Hf", 0.6077, 0.3718, 0.364], ["O", 0.4272, 0.8378, 0.3993], ["Hf", 0.9673, 0.0554, 0.7781], ["O", 0.6619, 0.106, 0.8515], ["O", 0.1256, 0.5639, 0.4448], ["Hf", 0.6298, 0.1015, 0.6408], ["Lu", 0.8995, 0.085, 0.4215], ["Hf", 0.0824, 0.6973, 0.4815], ["O", 0.1158, 0.9276, 0.5877], ["Hf", 0.4944, 0.2808, 0.5728], ["Hf", 0.5604, 0.2964, 0.7173], ["O", 0.9522, 0.7822, 0.3217], ["O", 0.9025, 0.5745, 0.5275], ["O", 0.1858, 0.9082, 0.471], ["O", 0.2412, 0.3849, 0.8658], ["O", 0.9549, 0.3027, 0.2546], ["O", 0.0086, 0.4097, 0.5757], ["O", 0.8691, 0.8461, 0.7493], ["O", 0.2579, 0.481, 0.5181], ["Hf", 0.0763, 0.3675, 0.4815], ["Hf", 0.2292, 0.2586, 0.6923], ["O", 0.5808, 0.6754, 0.7186], ["Hf", 0.5928, 0.5686, 0.6451], ["O", 0.6858, 0.3158, 0.2893], ["O", 0.0034, 0.1896, 0.5213], ["O", 0.8515, 0.6385, 0.8124], ["Hf", 0.278, 0.7308, 0.8153], ["Hf", 0.4632, 0.5452, 0.3189], ["O", 0.3102, 0.1566, 0.5342], ["O", 0.4888, 0.6485, 0.6097], ["O", 0.7638, 0.727, 0.6192], ["Hf", 0.5878, 0.8098, 0.4358], ["O", 0.5658, 0.19, 0.3973], ["O", 0.4212, 0.3466, 0.3398], ["Lu", 0.3774, 0.9958, 0.4106], ["O", 0.0701, 0.0593, 0.7035], ["O", 0.8165, 0.1877, 0.6791], ["O", 0.4588, 0.0321, 0.4945], ["O", 0.8142, 0.4612, 0.3754], ["O", 0.6852, 0.5213, 0.7117], ["Hf", 0.1397, 0.4194, 0.7858], ["O", 0.8611, 0.9068, 0.244], ["O", 0.6677, 0.781, 0.8437], ["O", 0.7085, 0.0012, 0.4649], ["Hf", 0.3658, 0.3565, 0.8119], ["Lu", 0.7836, 0.2195, 0.7684], ["O", 0.4642, 0.8467, 0.7698], ["Hf", 0.9729, 0.6333, 0.354], ["Hf", 0.6132, 0.9136, 0.8259], ["O", 0.904, 0.5151, 0.652], ["O", 0.9084, 0.9906, 0.595], ["H", 0.6383, 0.2614, 0.2563], ["H", 0.3501, 0.3911, 0.2287], ["H", 0.9325, 0.8946, 0.2284], ["H", 0.4082, 0.733, 0.2741], ["H", 0.4285, 0.7611, 0.9139], ["H", 0.9531, 0.2424, 0.8646], ["H", 0.2593, 0.4603, 0.8904], ["H", 0.6075, 0.129, 0.8754]]}, "structure_after_r2scan": {"lattice_angstrom": [[11.46, 0.0, 0.0], [-5.73, 9.924, 0.0], [0.0, 0.0, 22.968]], "sites_fractional": [["Mo", 0.1232, 0.6121, 0.0592], ["Se", 0.7927, 0.2793, 0.9857], ["Se", 0.7904, 0.2787, 0.131], ["Mo", 0.2905, 0.9457, 0.0586], ["Se", 0.9583, 0.6113, 0.9854], ["Se", 0.956, 0.6118, 0.1311], ["Mo", 0.1243, 0.1113, 0.0578], ["Se", 0.7932, 0.7792, 0.9839], ["Se", 0.7876, 0.774, 0.1283], ["Mo", 0.2927, 0.4457, 0.057], ["Se", 0.9582, 0.1128, 0.9855], ["Se", 0.9571, 0.111, 0.1304], ["Mo", 0.4574, 0.7792, 0.0565], ["Se", 0.1226, 0.4454, 0.9868], ["Se", 0.1273, 0.4458, 0.1302], ["Mo", 0.4593, 0.2783, 0.0573], ["Se", 0.1247, 0.9453, 0.9853], ["Se", 0.1231, 0.9448, 0.1307], ["Mo", 0.6243, 0.6112, 0.0552], ["Se", 0.2918, 0.2768, 0.9854], ["Se", 0.2926, 0.2783, 0.1289], ["Mo", 0.7917, 0.9442, 0.0576], ["Se", 0.4567, 0.6114, 0.9835], ["Se", 0.4605, 0.6145, 0.128], ["Mo", 0.6258, 0.1123, 0.0578], ["Se", 0.2855, 0.7778, 0.9869], ["Se", 0.2926, 0.7796, 0.1307], ["Mo", 0.7912, 0.4451, 0.0579], ["Se", 0.4579, 0.1104, 0.9853], ["Se", 0.4594, 0.1128, 0.1303], ["Mo", 0.9576, 0.778, 0.0575], ["Se", 0.6256, 0.4435, 0.984], ["Se", 0.6241, 0.4465, 0.1295], ["Mo", 0.9571, 0.2782, 0.059], ["Se", 0.6274, 0.9468, 0.9855], ["Se", 0.6245, 0.944, 0.1299], ["Hf", 0.0195, 0.8241, 0.7982], ["O", 0.6592, 0.5688, 0.3235], ["O", 0.9652, 0.2539, 0.8236], ["Lu", 0.9646, 0.8713, 0.6563], ["Lu", 0.9656, 0.2113, 0.6141], ["O", 0.4545, 0.6379, 0.3926], ["Hf", 0.6905, 0.672, 0.7856], ["Hf", 0.7352, 0.5887, 0.4935], ["O", 0.1673, 0.7703, 0.3847], ["O", 0.8284, 0.1206, 0.341], ["Lu", 0.6802, 0.1717, 0.4755], ["O", 0.7621, 0.1924, 0.5696], ["Hf", 0.8731, 0.543, 0.738], ["O", 0.6128, 0.4726, 0.4366], ["O", 0.7581, 0.8555, 0.384], ["O", 0.4461, 0.3533, 0.6508], ["Hf", 0.3069, 0.9699, 0.5491], ["O", 0.7192, 0.3677, 0.7739], ["O", 0.2433, 0.7642, 0.5373], ["O", 0.1566, 0.2474, 0.275], ["O", 0.0645, 0.5326, 0.3229], ["O", 0.3175, 0.6808, 0.2853], ["O", 0.7787, 0.0271, 0.7753], ["O", 0.0243, 0.0528, 0.3516], ["O", 0.1251, 0.2712, 0.4219], ["O", 0.3394, 0.4565, 0.7488], ["O", 0.1682, 0.2217, 0.61], ["O", 0.5803, 0.1371, 0.7217], ["O", 0.4526, 0.0921, 0.6071], ["O", 0.2555, 0.4587, 0.3451], ["O", 0.2803, 0.6731, 0.6319], ["O", 0.2416, 0.623, 0.7419], ["O", 0.1145, 0.3535, 0.6882], ["O", 0.8904, 0.2865, 0.4387], ["O", 0.608, 0.4982, 0.5638], ["Hf", 0.348, 0.6557, 0.5545], ["Lu", 0.1617, 0.4486, 0.2633], ["O", 0.3823, 0.2367, 0.7533], ["O", 0.1844, 0.8302, 0.8265], ["Lu", 0.0986, 0.5261, 0.6653], ["O", 0.252, 0.0782, 0.3779], ["O", 0.5569, 0.4956, 0.8226], ["O", 0.0084, 0.9907, 0.4665], ["O", 0.4394, 0.8139, 0.8778], ["Lu", 0.9459, 0.1152, 0.2736], ["O", 0.5907, 0.9175, 0.6351], ["O", 0.1843, 0.5634, 0.8506], ["Lu", 0.4474, 0.7421, 0.6897], ["Hf", 0.0648, 0.9244, 0.3991], ["O", 0.9799, 0.4473, 0.754], ["O", 0.9378, 0.7122, 0.4328], ["Lu", 0.8608, 0.317, 0.3338], ["O", 0.5836, 0.7299, 0.2812], ["O", 0.0218, 0.7449, 0.7187], ["O", 0.1566, 0.2409, 0.7791], ["O", 0.027, 0.9833, 0.838], ["Hf", 0.2772, 0.6522, 0.374], ["Hf", 0.8301, 0.4061, 0.5799], ["O", 0.5077, 0.7909, 0.5141], ["Hf", 0.2176, 0.2393, 0.3553], ["O", 0.3679, 0.4752, 0.2375], ["Lu", 0.6981, 0.8538, 0.5696], ["Hf", 0.7599, 0.77, 0.3116], ["Hf", 0.1016, 0.0819, 0.5444], ["O", 0.6549, 0.3174, 0.6354], ["O", 0.665, 0.332, 0.5216], ["O", 0.7003, 0.74, 0.492], ["Hf", 0.6099, 0.3748, 0.3649], ["O", 0.4317, 0.8412, 0.3983], ["Hf", 0.9734, 0.0628, 0.7775], ["O", 0.666, 0.1121, 0.8515], ["O", 0.1304, 0.5668, 0.4447], ["Hf", 0.635, 0.1071, 0.6412], ["Lu", 0.9033, 0.0884, 0.4225], ["Hf", 0.0877, 0.7011, 0.4812], ["O", 0.1206, 0.9327, 0.5875], ["Hf", 0.4997, 0.2866, 0.5727], ["Hf", 0.5663, 0.3036, 0.7171], ["O", 0.9554, 0.7844, 0.3211], ["O", 0.908, 0.5787, 0.5274], ["O", 0.1899, 0.9123, 0.4709], ["O", 0.2471, 0.3882, 0.8668], ["O", 0.9554, 0.3028, 0.2549], ["O", 0.0127, 0.4137, 0.5759], ["O", 0.8734, 0.8527, 0.7485], ["O", 0.262, 0.4817, 0.5179], ["Hf", 0.0798, 0.3709, 0.4817], ["Hf", 0.2355, 0.2657, 0.6918], ["O", 0.5855, 0.681, 0.7183], ["Hf", 0.5989, 0.5755, 0.6443], ["O", 0.6867, 0.316, 0.2895], ["O", 0.0076, 0.1938, 0.5216], ["O", 0.8576, 0.6469, 0.8124], ["Hf", 0.2848, 0.7391, 0.8144], ["Hf", 0.4653, 0.5466, 0.3176], ["O", 0.3152, 0.1604, 0.5339], ["O", 0.4916, 0.6514, 0.609], ["O", 0.7687, 0.735, 0.6187], ["Hf", 0.5912, 0.8123, 0.4354], ["O", 0.5705, 0.1938, 0.398], ["O", 0.4238, 0.3489, 0.3394], ["Lu", 0.3814, 0.9993, 0.4101], ["O", 0.0767, 0.0659, 0.7033], ["O", 0.8226, 0.1967, 0.6795], ["O", 0.4627, 0.0334, 0.494], ["O", 0.8173, 0.466, 0.3747], ["O", 0.6923, 0.529, 0.7111], ["Hf", 0.1466, 0.4272, 0.7864], ["O", 0.8681, 0.9053, 0.2435], ["O", 0.6679, 0.7854, 0.8431], ["O", 0.7133, 0.0016, 0.4679], ["Hf", 0.3713, 0.3623, 0.8116], ["Lu", 0.7902, 0.2282, 0.7687], ["O", 0.469, 0.8548, 0.7684], ["Hf", 0.9774, 0.637, 0.3536], ["Hf", 0.6174, 0.9205, 0.8243], ["O", 0.907, 0.5185, 0.6525], ["O", 0.914, 0.997, 0.5956], ["H", 0.6322, 0.2497, 0.261], ["H", 0.3368, 0.3797, 0.2346], ["H", 0.946, 0.8947, 0.2374], ["H", 0.411, 0.7357, 0.2731], ["H", 0.4382, 0.7528, 0.907], ["H", 0.9638, 0.2458, 0.8654], ["H", 0.2641, 0.4653, 0.8902], ["H", 0.6098, 0.1357, 0.8737]]}, "definitions": "The barrier for holes is the channel's valence edge less the insulator's, and that for electrons is the insulator's conduction edge less the channel's. By our own rule, the glass's valence edge passes over one filled level for every 20 anions, which in oxides usually puts it 0.2 to 0.7 eV under the highest, and with nitrogen can put it further. Its conduction edge passes over up to as many empty levels that are spread over fewer than ten atoms.", "run_times": ["r²SCAN and HSE06 on the channel in our DFT code, 2 runs (3 to 12 atoms): 10 to 58 s each on 16 vCPUs (AMD EPYC).", "melt, quench and vibrations of the glass with PET-MAD, 6 runs (97 atoms): 1,562 to 2,015 s each on 4 vCPUs (AMD EPYC).", "r²SCAN relaxation of the glass in our DFT code, 6 runs (97 atoms): 125 to 621 s each on 16 vCPUs (AMD EPYC, Intel Xeon).", "levels of the glass in our DFT code, once with HSE06 and twice with dielectric-dependent PBE0, 6 runs (97 atoms): 399 to 731 s each on 16 vCPUs (AMD EPYC, Intel Xeon).", "melt and quench of the film with PET-MAD, 16 runs (126 atoms): 710 to 1,511 s each on 4 vCPUs (AMD EPYC, Intel Xeon).", "relaxation of the sheet on the film with PET-MAD and D3, 16 runs (162 atoms): 271 to 607 s each on 4 vCPUs (AMD EPYC, Intel Xeon).", "r²SCAN+rVV10 relaxation of the stack in our DFT code, 16 runs (162 atoms): 100 to 324 s each on 16 vCPUs (AMD EPYC, Intel Xeon)."]}